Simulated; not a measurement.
{"formula": "K2CuP", "space_group": "Cmcm", "property": "refractive index and optical absorption", "method": {"name": "r²SCAN+rVV10 by independent particles, moved to HSE06's gap, without excitons, local fields, phonons or spin–orbit coupling", "program": "dft", "known_error": "In our tests on 54 crystals with direct gaps over 1.2 eV, it missed the refractive index measured below the gap by 3% on average, while Abbe numbers were about a quarter too high, and absorption near the edge was often only half the measured."}, "notes": ["The onsets share the error of HSE06's gap. In our tests on 80 compounds of Cu or Ag, HSE06 missed the measured gap by 0.35 eV on average, and was usually too narrow.", "The remaining notes are on the crystal's structure and ground state.", "The gap in r²SCAN+rVV10 is typically 20 to 30% too narrow, by our tests."], "caution": "Some of these results are doubtful; see the notes after them.", "structure": {"cell": {"a": 9.767, "b": 7.371, "c": 5.651}, "sites": [["K", "8g", 0.1684, 0.3571, 0.25], ["Cu", "4a", 0, 0, 0], ["P", "4c", 0, 0.7668, 0.25]], "relaxed_in": "r²SCAN+rVV10", "starting_structure": "a calculated one from the Materials Project"}, "values": {"refractive_index_at_long_wavelengths": 2.42, "electronic_permittivity": 5.88, "refractive_index_at_589_nm": 2.86, "refractive_index_at_589_nm_by_polarisation": {"along a": 2.44, "along b": 2.84, "along c": 3.24}, "birefringence_at_long_wavelengths": 0.411, "birefringence_at_589_nm": 0.804, "abbe_number": null, "onset_of_direct_absorption_at_1_per_μm_eV": 2.24, "onset_above_band_gap_eV": 0.36, "onset_of_direct_absorption_at_10_per_μm_eV": 2.59, "direct_absorption_at_589_nm_per_μm": 0.45, "efficiency_of_an_ideal_solar_cell_0.5_μm_thick_by_direct_absorption_percent": 16.5}, "ground_state": {"method": "r²SCAN+rVV10", "program": "dft", "energy_above_hull_meV_per_atom": 0, "magnetic_order": "none"}, "notes_on_the_results": {"notes": ["Every transition is moved up by 0.63 eV, which makes the least direct gap 1.99 eV, as in HSE06. The band gap in HSE06 is 1.88 eV, and without phonons nothing is absorbed between the two.", "The transition across r²SCAN+rVV10's least direct gap, at Γ, is weak: its Kane energy 2|p|²/m is 0.24 eV, as a mean over polarisations (0.72 along a, 0.00 along b and 0.00 along c). The first transition at that point whose mean Kane energy is 1 eV or more lies 0.26 eV higher.", "Some polarisation reaches 1 per μm at 2.04 eV, and at 2.54 eV all of them do, a spread of 0.51 eV. By axis, it is first reached at 2.04 eV along a, 2.54 eV along b and 2.24 eV along c.", "Up to 9 eV, the mean ε₂, smoothed, has peaks of 7.7 at 3.0 eV, 10 at 4.1 eV and 6.4 at 5.1 eV.", "Light of 589 nm lies above the direct gap, so the index there is the real part of a complex one, which we haven't tested and which can change fast with the wavelength. The mean index rises by 0.5138 from 656 to 486 nm, for an Abbe number of 3.6, which doesn't count, since the crystal absorbs at or near those wavelengths.", "Sunlight (AM1.5G) offers 17.4 mA/cm² above the band gap of 1.88 eV, of which a film 500 nm thick on a mirror, with no reflection at its front, absorbs 11.4 by direct transitions. With only the radiative loss of a perfect absorber with that gap, a film's efficiency would be 16.5%."]}, "run_times": {"this_property": ["HSE06 single point with band energies (8 atoms, 105 k-points, bands at 4 k-points): 21 s on 16 vCPUs (AMD EPYC).", "r²SCAN+rVV10 single point with independent-particle optics, 2 runs (8 atoms, 105 k-points): 17 s (1 k-point for the optics, 13 empty bands) and 88 s (38 empty bands) on 4 vCPUs (AMD EPYC).", "Together these used 13 vCPU-minutes."]}}